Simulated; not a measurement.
{"property": "XPS core-level shifts at a defect", "host": "4H-SiC", "formula": "SiC", "space_group": "P6_3mc", "defect": "F on a site of C next to Ga on a site of Si", "symbol": "F_C–Ga_Si(0)", "charge": 0, "series": ["Core-level shifts of Ga in 4H-SiC", "Core-level shifts of F in 4H-SiC", "Core-level shifts of the host's atoms around a guest on a site of C next to Ga on a site of Si in 4H-SiC"], "method": "Every value is calculated by DFT, and not measured, in the plane-wave PAW program VASP 6.6.1. The cell has 160 sites, on a lattice from r²SCAN in our DFT code, with one mean-value k-point, a cutoff of 410 eV, a finer grid for the density than usual and the PAW files C, F, Ga_d_GW and Si_GW. The start is the lowest state of this charge in an earlier search of many sites, shapes and spins, in r²SCAN and HSE06. Its relaxation is in the meta-GGA r²SCAN, as a closed shell. That state's bonds, charges and core levels are used to choose at most three atoms, within 5.5 Å of the defect. On that structure, r²SCAN, the screened hybrid HSE06 and the GGA PBEsol give each one's binding energy as the difference of two total energies (ΔSCF), without and with a whole core hole. Its electron leaves the cell, the valence electrons relax, and the atoms and the other core electrons are held. The hole has no spin, and there is no spin–orbit coupling. Such an energy holds a constant of the PAW file, so only its shift is given, from a reference in the same supercell. Our own code aligns each cell with the perfect one by its far atoms' core levels, and takes out the potential of a charged defect's images, as Kumagai and Oba's point charges (Phys. Rev. B 89, 195205) in the crystal's calculated static permittivity. Bader charges are from critic2, with the smooth valence density summed in the whole density's basins, so they can differ from all-electron ones. The warm-ups start from neutral atoms' density, which in a charged cell draws a harmless warning from VASP's mixer (BRMIX).", "definitions": "A positive shift is to a higher binding energy. It's that between two peaks of one sample, with one Fermi level, in the limit of few defects. A defect that moves the Fermi level also moves all the peaks together, which isn't counted. A charged defect's own potential is counted, with no screening by free carriers or by a nearby defect of the other sign. The initial-state part is from the Kohn–Sham core level in the ground state, and the screening part is the rest, which is negative where the electrons screen the hole better than at the reference. The final state is the one that an SCF with a closed shell reached, and there are no satellites, widths or intensities. Few atoms lie beside a dilute defect, so a shift doesn't show that its peak could be seen. A small v is a vacancy.", "lab_check": "This method missed its lab check, whose mark was a mean miss of 25%. On 36 shifts of a host's atom with one or two known bonds changed, r²SCAN's mean miss was 0.63 eV, or 56% of the measured shifts' mean size (59% in HSE06 and 52% in PBEsol). Of the 34 that were measured at 0.3 eV or more, it gave 33 the right sign and 1 almost no shift, but it gave the smaller shift of Si–H in silicon the wrong sign. All are lines of O, C, Si, Ge or As, so no metal's line was checked, and none was measured at a lone defect in a bulk crystal. They are of the same bond at a surface, at an interface or in a film, where its strain, screening and charge differ. Our shift was too large in 13 of the 14 where our defect was charged (mostly O–H), and too small in 15 of the 22 where it was neutral. On 6 shifts between two forms of a guest, mostly in heavily doped or implanted samples, r²SCAN's mean miss was 2.55 eV (89%), with every sign right. Most of that miss is from two shifts in SiO₂ between forms of opposite charge, which it made about 2.5 times too large.", "known_error": "In our tests in r²SCAN, a cell about twice as large moved 35 shifts at 16 charged defects by a mean 0.02 eV (1.5% of their mean size) and at most 0.08, and 12 shifts at 6 neutral ones by a mean 0.04 eV (6%) and at most 0.15, at a deep defect in silicon. A cutoff of 600 eV with harder PAW files for the light elements moved 20 shifts by a mean 0.01 eV (0.7%). Like atoms' core levels in the perfect cells differ by up to 0.04 eV, and mostly by under 0.01, so a shift of under 0.1 eV means little. Searching 61 defects again, with three times the random moves, found a lower state at 7 of their 183 stable charges (4%).", "lines": [{"line": "Ga 2p", "atom": "Ga1", "which": "the defect's own Ga", "neighbours_in_r²SCAN": "3 C at 1.94 to 1.95 Å and 1 F at 2.07 Å", "Bader_charge_in_r²SCAN_e": 1.3, "against": "the line of Ga_Si(-1) in the same crystal", "shift_eV": {"r²SCAN": 1.27, "HSE06": 1.29, "PBEsol": 1.17}, "agreement_between_methods": "The three methods agree on the sign. They span 0.12 eV, or 10% of their mean size.", "parts_in_r²SCAN_eV": {"initial_state": 1.19, "screening": 0.08}, "alignment_and_images_included_in_r²SCAN_eV": 0.34, "reference_sites_in_r²SCAN": [{"neighbours": "4 C at 2.00 to 2.01 Å", "Bader_charge_e": 1.25}]}, {"line": "F 1s", "atom": "F2", "which": "the defect's own F", "neighbours_in_r²SCAN": "1 Si at 1.66 Å and 1 Ga at 2.07 Å", "Bader_charge_in_r²SCAN_e": -0.94, "against": "the line of F_C(+1) in the same crystal", "shift_eV": {"r²SCAN": -1.12, "HSE06": -1.11, "PBEsol": -1.06}, "agreement_between_methods": "The three methods agree on the sign. They span 0.06 eV, or 5% of their mean size.", "parts_in_r²SCAN_eV": {"initial_state": -1.2, "screening": 0.08}, "alignment_and_images_included_in_r²SCAN_eV": -0.35, "reference_sites_in_r²SCAN": [{"neighbours": "2 Si at 1.79 to 1.80 Å", "Bader_charge_e": -0.99}]}, {"line": "C 1s", "atom": "C6", "which": "the C whose bonds the defect changes most, or one of several such, which is on or near a site of its own, 2.0 Å from the nearest part of the defect", "neighbours_in_r²SCAN": "3 Si at 1.85 to 1.87 Å and 1 Ga at 1.95 Å", "Bader_charge_in_r²SCAN_e": -2.5, "against": "the line of C on the same kind of site in the perfect crystal", "shift_eV": {"r²SCAN": -0.2, "HSE06": -0.21, "PBEsol": -0.17}, "shift_from_the_mean_line_of_all_its_sites_eV": {"r²SCAN": -0.22, "HSE06": -0.23, "PBEsol": -0.19}, "agreement_between_methods": "The three methods agree on the sign. They span 0.04 eV, or 21% of their mean size.", "parts_in_r²SCAN_eV": {"initial_state": -0.07, "screening": -0.13}, "alignment_and_images_included_in_r²SCAN_eV": -0.01, "reference_sites_in_r²SCAN": [{"is_this_atom's": true, "share": 0.5, "neighbours": "4 Si at 1.88 to 1.90 Å", "Bader_charge_e": -2.77, "shift_from_the_mean_eV": -0.03}, {"share": 0.5, "neighbours": "4 Si at 1.89 Å", "Bader_charge_e": -2.77, "shift_from_the_mean_eV": 0.03}]}], "structure_in_r²SCAN": {"shape": "One Ga lies on a 4-fold site of Si, with 3 C at 1.94 to 1.95 Å and 1 F at 2.07 Å. One F lies 0.81 Å from a 4-fold site of C, with 1 Si at 1.66 Å and 1 Ga at 2.07 Å. Those two atoms are 2.07 Å apart. The site of Si that holds Ga is of kind 2 of 2, which has 4 C at 1.89 to 1.90 Å in the perfect crystal. The site of C that holds F is of kind 2 of 2, which has 4 Si at 1.89 Å in the perfect crystal.", "largest_force_eV_per_Å": 0.04, "triplet_above_the_closed_shell_at_this_structure_and_k_point_eV": 2.11, "nearest_and_most_shifted_atoms": {"columns": "atom, x, y and z (Å from the defect's middle), Bader charge (e), and initial-state shift (eV; C 1s, F 1s, Ga 2p and Si 2p) from its own site in the perfect crystal, or for one of the defect's own atoms from its reference", "rows": ["Ga1 -0.670 0.388 0.688 +1.30 +1.19", "F2 0.671 -0.388 -0.687 -0.94 -1.20", "Si3 1.003 -0.574 -2.298 +2.89 +0.77", "C4 -0.472 2.163 -0.082 -2.52 -0.29", "C5 -2.115 -0.665 -0.084 -2.52 -0.30", "C6 -0.442 0.256 2.622 -2.50 -0.07", "Si7 1.209 -2.340 0.727 +2.09 +0.09", "Si8 2.642 0.129 0.728 +2.08 +0.08", "C9 -0.521 -1.518 -2.650 -2.79 -0.05", "C10 1.058 1.218 -2.648 -2.79 -0.05", "C11 2.587 -1.487 -2.554 -2.78 +0.33", "Si12 -2.006 2.968 0.589 +2.77 -0.11", "Si13 -3.580 0.259 0.586 +2.77 -0.09", "Si14 -1.999 -0.625 3.151 +2.78 -0.07", "Si15 -0.453 2.046 3.153 +2.78 -0.07", "Si16 -2.038 -0.617 -1.945 +2.79 -0.04", "C17 -0.399 -3.184 -0.016 -2.70 +0.36", "C18 2.566 1.940 -0.018 -2.70 +0.35", "Si19 2.620 -1.507 -4.472 +2.76 +0.20", "C20 1.066 -0.609 -5.084 -2.77 +0.20"]}, "references": {"F_C(+1)": "One F lies 0.86 Å from a 4-fold site of C, with 2 Si at 1.79 to 1.80 Å. The site of C that holds F is of kind 2 of 2, which has 4 Si at 1.89 Å in the perfect crystal.", "Ga_Si(-1)": "One Ga lies on a 4-fold site of Si, with 4 C at 2.00 to 2.01 Å. The site of Si that holds Ga is of kind 2 of 2, which has 4 C at 1.89 to 1.90 Å in the perfect crystal."}, "primitive_cell_Å": ["3.0779 0.0000 0.0000", "-1.5390 2.6655 0.0000", "0.0000 0.0000 10.0772"], "supercell_matrix": [[0, 4, 0], [2, -1, -1], [-5, -2, 0]], "nearest_image_Å": 12.3}, "run_times": ["r²SCAN relaxation in VASP, with core levels and a triplet's single point, 3 runs (160 atoms): 367 to 691 s each on 16 vCPUs (AMD EPYC, Intel Xeon).", "r²SCAN relaxation of the perfect cell in VASP, with core levels (160 atoms): 178 s on 16 vCPUs (AMD EPYC).", "r²SCAN single point in VASP, and its Bader charges in critic2, 4 runs (160 atoms): 274 to 500 s each on 16 vCPUs (AMD EPYC, Intel Xeon).", "r²SCAN single points without a core hole and with each, in VASP, from a semilocal warm-up, 4 runs (160 atoms): 229 to 774 s each on 16 vCPUs (AMD EPYC, Intel Xeon).", "HSE06 single point without a core hole, in VASP, from a semilocal warm-up, 4 runs (160 atoms): 517 to 788 s each on 16 vCPUs (AMD EPYC, Intel Xeon).", "HSE06 single point with a core hole, in VASP, from a semilocal warm-up, 7 runs (160 atoms): 405 to 755 s each on 16 vCPUs (AMD EPYC, Intel Xeon).", "PBEsol single points without a core hole and with each, in VASP, from a semilocal warm-up, 4 runs (160 atoms): 139 to 444 s each on 16 vCPUs (AMD EPYC, Intel Xeon).", "PBEsol single point without a core hole, in VASP, from a semilocal warm-up (160 atoms): 79 s on 16 vCPUs (AMD EPYC)."]}